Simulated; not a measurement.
{"formula": "SrRhTeO6", "space_group": "P-31c", "property": "refractive index and optical absorption", "method": {"name": "r²SCAN by independent particles, moved to HSE06's gap, without excitons, local fields, phonons or spin–orbit coupling", "program": "dft", "known_error": "We have no test on magnets, and in our tests on 54 other crystals with direct gaps over 1.2 eV, it missed the refractive index measured below the gap by 3% on average."}, "notes": ["Spin–orbit coupling, which is left out, may change the gap and this spectrum.", "The onsets share the error of HSE06's gap. In our one test on a magnet of a 4d or 5d metal HSE06's gap was about 2 eV wider than the measured one, and in 44 magnetic insulators of 3d metals it missed by 0.7 eV on average.", "The remaining notes are on the crystal's structure and ground state.", "The magnetic orders were compared without spin–orbit coupling, which is strong on Rh, and can change which is lowest.", "r²SCAN can choose the wrong magnetic order, or give one to a crystal that really has none."], "caution": "Some of these results are doubtful; see the notes after them.", "values": {"refractive_index_at_long_wavelengths": 2.14, "electronic_permittivity": 4.58, "refractive_index_at_589_nm": 2.38, "refractive_index_at_589_nm_by_polarisation": {"across c": 2.61, "along c": 1.91}, "birefringence_at_long_wavelengths": 0.297, "birefringence_at_589_nm": 1.386, "abbe_number": null, "onset_of_direct_absorption_at_1_per_μm_eV": 1.89, "onset_above_band_gap_eV": 0.1, "onset_of_direct_absorption_at_10_per_μm_eV": 1.98, "direct_absorption_at_589_nm_per_μm": 21, "efficiency_of_an_ideal_solar_cell_0.5_μm_thick_by_direct_absorption_percent": 18.3}, "structure": {"cell": {"a": 5.209, "c": 10.8}, "sites": [["Sr", "2b", 0, 0, 0], ["Rh", "2c", "1/3", "2/3", 0.25], ["Te", "2d", "2/3", "1/3", 0.25], ["O", "12i", 0.0073, 0.3778, 0.6494]], "relaxed_in": "r²SCAN", "starting_structure": "a calculated one from the Alexandria database"}, "ground_state": {"method": "r²SCAN", "program": "dft", "energy_above_hull_meV_per_atom": 9, "magnetic_order": "ferromagnetic", "kind_of_order_is_decided_in_this_method": false}, "notes_on_the_results": {"notes": ["Every transition is moved up by 1.44 eV, which makes the least direct gap 1.89 eV, as in HSE06. The band gap in HSE06 is 1.80 eV, and without phonons nothing is absorbed between the two.", "The transition across r²SCAN's least direct gap, at M, is weak: its Kane energy 2|p|²/m is 0.02 eV, as a mean over polarisations (0.02 across c and 0.03 along c). No transition at that point up to 3.0 eV higher has a mean Kane energy of 1 eV. But absorption is strong just above that gap, so the transition across the least direct gap doesn't describe the edge.", "The polarisations' onsets lie close together: their spread, from where one reaches 1 per μm to where all do, is 0.04 eV.", "Up to 9 eV, the mean ε₂, smoothed by 0.1 eV, has peaks of 3.4 at 2.1 eV, 1.6 at 3.9 eV, 1.8 at 4.8 eV and 5.6 at 6.7 eV.", "Light of 589 nm lies above the direct gap, so the index there is the real part of a complex one, which we haven't tested and which can change fast with the wavelength. The mean index doesn't rise from 656 nm to 486, where it is 2.71 and 1.72, so it has no Abbe number.", "Sunlight (AM1.5G) offers 19.7 mA/cm² above the band gap of 1.80 eV, of which a film 500 nm thick on a mirror, with no reflection at its front, absorbs 13.3 by direct transitions. With only the radiative loss of a perfect absorber with that gap, a film's efficiency would be 18.3%. That is as uncertain as the absorption near the edge.", "The shift exceeds the gap that it corrects, so the strength of the absorption near the edge is uncertain. Where that absorption is strong, the index is uncertain too, even at long wavelengths. In a magnet one shift for all transitions is crude, and those within an ion's own shell, which colour many such crystals, are missing. Its magnetic order, with its orbitals, has less symmetry than the given structure, and so adds to any difference between polarisations. Domains, or warmth, would average that part out. If p, d or f levels of Te form a band edge, spin–orbit coupling mixes them, which can brighten a weak or forbidden transition, though not one that parity forbids.", "The order of its spins splits polarisations that the given structure makes alike, so the spread of the onsets is unsure, and the birefringence may owe something to that order.", "HSE06 can hold up moments and open a false gap in a compound of a 4d or 5d metal that is really a metal, as many ruthenates and molybdates are.", "The remaining notes are on the crystal's structure and ground state.", "The magnetic order is undecided, since the lowest states are too close to rank with confidence.", "The gap depends on the order: in r²SCAN and on the same k-points, another state, with opposed spins and no net moment, has a gap that is 0.10 eV wider.", "A distortion to a lower symmetry strains the crystal by up to 1.5% and shifts atoms by up to 0.04 Å, which is averaged out in the structure that is given.", "Without a U, the gap in r²SCAN of a compound with moments on an open d shell can be several times too narrow."]}, "run_times": {"this_property": ["HSE06 single point with band energies (18 atoms, 30 k-points, bands at 6 k-points, spin-polarised): 47 s on 16 vCPUs (AMD EPYC).", "r²SCAN single point with independent-particle optics (18 atoms, 147 k-points, 155 bands, k·p interpolation between the k-points, spin-polarised): 51 s on 16 vCPUs (AMD EPYC).", "r²SCAN single point with independent-particle optics (18 atoms, 147 k-points, 1 k-point for the optics, 42 empty bands, spin-polarised): 38 s on 16 vCPUs (AMD EPYC).", "Together these used 36 vCPU-minutes."]}}